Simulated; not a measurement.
{"formula": "Ba2YGaTe5", "space_group": "Cmc2_1", "property": "lattice thermal conductivity", "of": {"temperature_K": 600}, "method": {"name": "the phonons' Boltzmann equation with three-phonon, four-phonon and isotope scattering, and wave-like tunnelling between branches, on forces from r²SCAN+rVV10", "program": "The DFT code, phono3py 4.13 and FourPhonon 1.3, with our own scripts for the force constants", "known_error": "In our tests near 300 K, some in PBEsol, crystals that were too anharmonic for this method or had imaginary modes came out at 0.3 to 4 times the measured value."}, "notes": ["An element's sites are numbered in the order in which the structure lists them.", "Wavevectors q are in the reciprocal axes of the conventional cell. After ≡ comes the shortest equivalent one.", "The values leave out spin–orbit coupling.", "The remaining notes are on the crystal's structure and ground state.", "Without spin–orbit coupling, a narrow gap in r²SCAN+rVV10 of a compound of Sb, Te, Hg or Tl can be too wide as well as too narrow.", "With spin–orbit coupling a gap in r²SCAN+rVV10 is usually too narrow, so it needn't be nearer the real one than the gap without."], "caution": "Some of these results are doubtful; see the notes after them.", "values": {"conductivity_W_per_m_K": null}, "structure": {"cell": {"a": 4.467, "b": 20.16, "c": 14.149}, "sites": [["Ba", "4a", 0, 0.1215, 0], ["Ba", "4a", 0, 0.1268, 0.3612], ["Y", "4a", 0, 0.204, 0.6625], ["Ga", "4a", 0, 0.4405, 0.2609], ["Te", "4a", 0, 0.0439, 0.653], ["Te", "4a", 0, 0.2969, 0.0175], ["Te", "4a", 0, 0.3126, 0.3168], ["Te", "4a", 0, 0.3518, 0.6795], ["Te", "4a", 0, 0.4984, 0.9207]], "relaxed_in": "r²SCAN+rVV10", "starting_structure": "a measured one from the Crystallography Open Database"}, "ground_state": {"method": "r²SCAN+rVV10", "program": "dft", "energy_above_hull_meV_per_atom": 0, "magnetic_order": "none"}, "notes_on_the_results": {"notes": ["The conductivity isn't settled, since in displacements as large as thermal motion's at 600 K the cubic forces are 30.8% of the harmonic ones, and we trust force constants of the lattice at rest only up to 30%. Its phonons' widths are on average 3.6% of their frequencies. The fitted force constants give no imaginary phonon.", "The solution itself came to 0.74 W/(m K), as a mean over directions. That and the figures below may be far off, and count as no values. In our tests, crystals that were too anharmonic mostly came out at 0.4 to 0.9 times their measured conductivities, but CuI at 4 times. The force constants were fitted to the forces in 78 randomly displaced supercells, with Born charges found by perturbation theory with r²SCAN.", "By direction, the solution came to 1.32 W/(m K) along a, 0.37 along b and 0.53 along c.", "The heat capacity is 1.16 MJ/(m³ K). In displacements as large as classical thermal motion's, the cubic forces are 31% of the harmonic ones. The strongest bonds set that figure, which says little of a loosely held atom. Over all the modes, most of which carry little heat, the phonons' widths are on average 3.6% of their frequencies. Four-phonon collisions make 14% of the scattering of those that carry the heat.", "Half of the heat is carried by phonons below 30 cm⁻¹, and nine tenths below 77, in a spectrum that reaches 232 and whose widest gap runs from 197 to 212. Half is carried by free paths of over 11 nm, in modes that hold 1.4% of the heat capacity. Half is carried by phonons that are faster than 1.4 km/s, and half by those that live longer than 6.4 ps. These medians follow whichever modes still carry the heat, so more scattering can raise them. Those figures are of the mean over directions. In the worst one, half of the heat is carried by modes that hold 0.17% of the heat capacity, and the carriers' velocities have a median component that way of 1.1 km/s, and their lifetimes a median of 12 ps. In the best, those are 1.5%, 1.2 km/s and 5.5 ps.", "By frequency, 27% of the heat is carried below 20 cm⁻¹, and from there, in steps of 10 cm⁻¹, the shares are 22, 15, 10, 7, 5, 4, 2 and 2%, with 5% above 100. By branch, counted from the lowest at each wavevector, the first 6 carry 21, 17, 16, 9, 3 and 3%, and the other 48 together 31%.", "These are the 8 modes with the largest shares of the heat on this mesh of 390 wavevectors, each with its number of equivalent wavevectors, its frequency, speed and lifetime, and their joint share: branch 1 at q = (1/13, 0, 1/5), ×4, 12 cm⁻¹, 1.8 km/s, 46 ps, 2.8%; branch 3 at q = (1/13, 0, 0), ×2, 20 cm⁻¹, 3.4 km/s, 20 ps, 2.8%; branch 3 at q = (0, 0, 1/5), ×2, 13 cm⁻¹, 2.7 km/s, 34 ps, 2.2%; branch 3 at q = (1/13, 1/3, 0), ×4, 25 cm⁻¹, 3.1 km/s, 11 ps, 2.0%; branch 2 at q = (0, 1/3, 0), ×2, 10 cm⁻¹, 1.9 km/s, 50 ps, 1.9%; branch 1 at q = (1/13, 1/3, 1/5), ×8, 15 cm⁻¹, 1.8 km/s, 19 ps, 1.9%; branch 4 at q = (1/13, 1/3, 1/5), ×8, 30 cm⁻¹, 2.9 km/s, 6.6 ps, 1.8%; branch 1 at q = (1/13, 0, 0), ×2, 11 cm⁻¹, 1.9 km/s, 42 ps, 1.8%. The modes nearest Γ also stand for the longer waves that the mesh misses, so their shares, and those of the lowest frequencies, depend on the mesh.", "It would be 15% higher without four-phonon scattering, the same with one isotope of each element, and 2% lower by relaxation times, which treat every collision as resisting the flow. Tunnelling between modes gives 20% of it, or 0.15 W/(m K), which is left out of the shares of the heat above. Our own correction for the longest sound waves, which phono3py's mesh samples poorly, gives 9% of the conductivity. In grains of 100 nm, whose walls scatter every phonon, it is 0.64 W/(m K), or 86% as much. That includes 0.15 W/(m K) of tunnelling, which was calculated again with the walls' scattering added to the modes' widths. Of the heat in those grains, tunnelling aside, half is carried below 35 cm⁻¹ and nine tenths below 82, and the lowest three branches carry 47%. With tunnelling, the conductivity within such a grain is 1.16 W/(m K) along a, 0.30 along b and 0.46 along c. Tunnelling isn't calculated again for the mean values without four-phonon scattering and with one isotope of each element, but is held at 0.15 W/(m K).", "By the fitted force constants, the lowest optical mode at Γ is 23 cm⁻¹, with 62% of its kinetic energy on Te (24% on Te1 and 14% on Te2) and 25% on Ba (15% on Ba2); and the lowest mode of the waves that double the cell, at the zone-boundary point q = (1, 0, 0) ≡ (0, 1, 0), is 16 cm⁻¹, moving the atoms mostly along c, with 49% of its kinetic energy on Te (17% on Te2 and 16% on Te4), 39% on Ba (22% on Ba2 and 18% on Ba1) and 11% on Y. Under 40 cm⁻¹ the fit can be off by tens of cm⁻¹, and can hide a weak instability. A mode can be low because its atoms are heavy, so these shares needn't show which atom is held most loosely.", "A separate calculation of its harmonic spectrum, by frozen waves, found no imaginary mode at its own wavevectors."]}, "run_times": {"this_property": ["Drawing of randomly displaced supercells: 2 s on 4 vCPUs (Intel Xeon).", "r²SCAN+rVV10 single point, 74 runs: from 27 s (72 atoms, 2 k-points) to 3.9 min (90 atoms, 2 k-points) on 4 vCPUs, summing to 1.8 h.", "r²SCAN+rVV10 single point, 8 runs (90 atoms): from 39 s to 69 s (both of those: 2×2×2 k-mesh) on 16 vCPUs (AMD EPYC), summing to 7.3 min.", "r²SCAN DFPT permittivity and Born charges with their ground state (18 atoms, 81 k-points, further k-points of its own for the field's response): 3.2 min on 16 vCPUs (AMD EPYC).", "phono3py and FourPhonon, phonon Boltzmann transport with three-phonon scattering and randomly sampled four-phonon processes, after a fit of force constants to given forces (18 atoms, 390 three-phonon q-points): 5.5 min on 16 vCPUs (AMD EPYC).", "Together these used 11 vCPU-hours."]}}